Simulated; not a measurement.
{"formula": "AgTi(SO4)2", "space_group": "C2/m", "property": "band gap and magnetic moments under pressure", "method": {"name": "r²SCAN+U (U = 1.4 eV on Ti), from cells of slightly less and more volume with the shape and atoms relaxed, at 0 K", "program": "dft", "known_error": "In our tests of r²SCAN on nine mostly stiff crystals without moments, the gap's dE/d ln V was on average 1.0 eV from the measured one and its dE/dP 7 meV per GPa, though a soft crystal's error per GPa can be many times that, and those tests say nothing of a magnet's slopes."}, "notes": ["The remaining notes are on the crystal's structure and ground state.", "r²SCAN+U can choose the wrong magnetic order, or give one to a crystal that really has none.", "A U can give moments to a compound with one d electron that really has none, as it does the metal SrVO₃, and VO₂, whose ions really pair."], "caution": "Some of these results are doubtful; see the notes after them.", "structure": {"cell": {"a": 8.233, "b": 5.297, "c": 7.236, "beta": 90.23}, "sites": [["Ag", "2a", 0, 0, 0], ["Ti", "2c", 0, 0, 0.5], ["S", "4i", 0.3528, 0, 0.2815], ["O", "4i", 0.2378, 0, 0.4388], ["O", "4i", 0.2749, 0, 0.1025], ["O", "8j", 0.0413, 0.2718, 0.6989]], "relaxed_in": "r²SCAN+U (U = 1.4 eV on Ti)", "starting_structure": "a calculated one from the Alexandria database"}, "values": {"gap_slope_with_pressure_meV_per_GPa": 17.1, "gap_slope_with_log_volume_eV": -0.5, "least_direct_gap_slope_with_log_volume_eV": -0.43, "log_moment_slope_with_log_volume": 0.04, "hydrostatic_bulk_modulus_GPa": 29.1}, "ground_state": {"method": "r²SCAN+U", "program": "dft", "energy_above_hull_meV_per_atom": 16, "band_gap_eV": 1.98, "magnetic_order": "antiferromagnetic"}, "notes_on_the_results": {"notes": ["With 2% less and more volume (steps of 0.02 in ln V), and the shape and atoms relaxed, in the same magnetic order, the pressure changes by +0.65 and −0.51 GPa, which is a bulk modulus of 29.1 GPa. Each 1% of volume changes a by 0.37%, b by 0.05% and c by 0.58%, and the angles too.", "The r²SCAN+U gap changes by +12 meV when squeezed and by −8 meV when stretched, so dE/d ln V is −0.50 eV and dE/dP is 17.1 meV per GPa.", "The least direct gap changes by +10 meV when squeezed and by −7 meV when stretched, so its dE/d ln V is −0.43 eV and its dE/dP is 14.8 meV per GPa.", "The integral of the spin density's size, which is 0.09 μB per atom, changes by −0.06% when squeezed and by +0.09% when stretched, so d ln m/d ln V is 0.04.", "A slope of under 1 eV in the volume is within the method's error, so even its sign is unsure."]}, "run_times": {"this_property": ["r²SCAN+U relaxation in a fixed cell, 11 runs (24 atoms, 120 k-points, spin-polarised): from 1.7 min (4 steps) to 6.0 min (8 steps) on 16 vCPUs (Intel Xeon), summing to 37 min.", "r²SCAN+U single point with band energies, 3 runs (24 atoms, 120 k-points, spin-polarised): from 47 s (bands at 67 k-points) to 82 s (bands at 68 k-points) on 16 vCPUs (Intel Xeon), summing to 3.1 min.", "Together these used 11 vCPU-hours."]}}